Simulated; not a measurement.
{"material": "amorphous Hf₈₂Al₁₈ oxide", "nominal_atomic_percent": {"Al": 6.19, "Hf": 28.18, "O": 65.64}, "how_its_cells_were_made": "The learned potential PET-MAD-S 1.6 cooled 6 melts of about 99 atoms (starting temperature 4100 to 4500 K) at 91 to 99 K/ps, with its pressure corrected to DFT's, to 45% of their starting temperature, and then to 300 K in a few ps. VASP, in r²SCAN+rVV10 without spin, then relaxed each glass's atoms and volume at 0 K. Springs kept the hot anions from pairing. So fast a quench leaves more disorder than a real glass has, and the composition may really crystallise or unmix.", "cell": "Number 1 of 6. One cell's values scatter about the glass's.", "atoms_in_the_cell": {"Al": 6, "Hf": 28, "O": 65}, "structure": {"method": "A learned potential's quench, last relaxed in r²SCAN+rVV10 by our DFT code.", "cubic_cell_side_angstrom": 10.497, "positions_angstrom": {"Al": [[4.4, 0.31, 1.01], [7.32, 9.13, 0.44], [4.91, 6.19, 5.82], [1.86, 1.51, 2.89], [7.9, 9.48, 7.05], [2.03, 1.05, 5.95]], "Hf": [[6.04, 3.62, 6.1], [4.5, 0.93, 4.0], [6.58, 8.51, 3.87], [3.33, 3.54, 8.03], [0.88, 4.1, 6.07], [8.74, 4.16, 7.54], [2.32, 4.55, 2.6], [0.84, 8.96, 7.8], [4.58, 9.01, 6.43], [5.87, 1.11, 8.97], [9.17, 7.31, 2.34], [4.66, 3.2, 0.79], [3.53, 8.59, 9.34], [0.01, 9.57, 4.38], [1.43, 5.58, 9.48], [5.49, 6.01, 9.2], [1.7, 6.98, 4.74], [3.5, 8.42, 2.68], [9.53, 1.18, 8.11], [8.77, 6.6, 5.47], [7.37, 1.4, 1.74], [9.27, 3.71, 3.0], [0.8, 2.67, 0.5], [6.08, 5.41, 2.74], [7.65, 1.07, 5.02], [8.92, 7.09, 9.09], [10.48, 9.9, 0.42], [8.01, 4.18, 0.11]], "O": [[4.97, 7.56, 8.06], [4.86, 5.03, 7.22], [0.12, 1.21, 9.74], [1.95, 4.93, 4.59], [8.43, 2.78, 8.98], [2.71, 2.76, 1.39], [8.52, 10.48, 0.75], [4.84, 10.03, 8.34], [0.4, 8.19, 5.91], [9.58, 7.86, 0.38], [9.22, 2.78, 1.03], [3.52, 7.2, 5.59], [4.39, 4.3, 9.62], [8.95, 5.35, 1.66], [2.35, 2.69, 6.49], [2.09, 5.09, 7.5], [5.89, 2.14, 4.79], [1.8, 3.44, 9.36], [7.38, 5.34, 8.81], [1.9, 8.83, 3.97], [1.25, 4.93, 0.9], [7.42, 8.28, 1.98], [9.09, 0.04, 6.1], [0.9, 0.86, 1.54], [2.45, 6.67, 2.79], [6.56, 2.56, 0.07], [3.24, 0.13, 2.45], [6.12, 10.45, 0.4], [7.17, 3.59, 2.43], [7.11, 7.83, 9.77], [6.04, 7.52, 5.61], [4.29, 4.56, 2.24], [10.28, 6.6, 3.95], [6.77, 0.08, 3.35], [4.06, 9.02, 0.78], [8.61, 8.55, 4.43], [3.61, 0.3, 5.81], [0.93, 0.39, 7.17], [1.66, 9.28, 9.81], [0.72, 3.13, 2.74], [5.15, 2.48, 7.62], [3.19, 6.66, 9.79], [6.23, 5.3, 0.63], [7.76, 2.56, 6.44], [6.55, 9.93, 5.92], [4.13, 1.46, 10.15], [7.48, 5.11, 6.21], [7.62, 6.37, 3.72], [8.38, 7.79, 7.18], [5.19, 7.25, 2.82], [3.09, 2.3, 3.92], [7.56, 0.28, 8.24], [5.32, 4.91, 4.65], [4.65, 9.29, 4.15], [9.68, 4.08, 4.85], [10.28, 2.85, 7.2], [9.63, 9.51, 8.79], [10.04, 5.59, 6.78], [0.47, 7.15, 8.68], [9.69, 5.1, 9.47], [5.24, 1.62, 2.07], [2.77, 8.78, 7.45], [10.3, 9.1, 2.44], [1.02, 0.84, 4.44], [8.69, 1.72, 3.43]]}}, "density": {"method": "The volume that VASP's r²SCAN+rVV10 gave after the learned potential's quench.", "known_error": "It was 4% from the measured density (root mean square) in 45 oxide glasses and dense films.", "g_per_cm3": 8.9}, "thermal_conductivity": {"method": "Calculated by the harmonic theory of Allen and Feldman, in r²SCAN+rVV10 without spin, by our plane-wave PAW DFT code. That relaxed the cell's atoms again at its volume, to 0.003 eV/Å, and found its force constants by perturbation theory, at 500 eV and Γ. They were interpolated to 4×4×4 wavevectors, with the long-ranged forces of the Born charges. A mode's diffusivity sums its couplings to the others by the heat flux, and we gave that sum's delta function a Gaussian's standard deviation of 1.2 meV, which is four spacings of the lower half of the modes. The modes have Bose–Einstein statistics, and the structure is frozen at every temperature. Anharmonicity, the long free paths of sound waves, any electrons' heat and a film's interfaces are left out.", "known_error": "It usually reads low, and it failed its check on films. For about 55 bulk oxide glasses at room temperature, it gave a median 0.8 of the measured value, and 0.65 to 1.1 for eight in ten. About a quarter of those were measured as diffusivities, which we multiplied by our own heat capacities. For 19 oxide and nitride films the median was 0.8 too, but that range was 0.5 to 1.6, and it predicted the changes between one laboratory's films no better than assuming none. In–Zn and In–Ga–Zn oxides read 0.45 to 0.75, and no oxide of Hf or Zr could be checked. Other temperatures are nearly unchecked, and the cold values can be much lower still, as Si₃N₄'s was at 100 K.", "at_300_k_w_per_m_k": 0.896, "along_x_y_and_z_at_300_k_w_per_m_k": [0.861, 0.901, 0.926], "by_temperature_w_per_m_k": {"100 K": 0.413, "150 K": 0.586, "200 K": 0.721, "250 K": 0.822, "300 K": 0.896, "400 K": 0.99, "500 K": 1.04, "600 K": 1.07}}, "dielectric_response": {"method": "Perturbation theory in r²SCAN+rVV10 by our DFT code, on a shifted 2×2×2 mesh, with the ions' part from the harmonic modes at Γ. One soft mode can dominate that part in a cell.", "known_error": "These weren't themselves checked against measurements. In 356 oxide cells both constants were a median 2% above those of a method in VASP, whose static constant erred by about 25% against measured oxides. That one was 1.6 to 1.8 times too high for five of nine films with much La or Zr, and only 0.4 to 0.6 of the four highest measured constants, those of Nb₂O₅, SrTa₂O₆, LaLuO₃ and a bismuth borate.", "electronic_dielectric_constant": 4.29, "static_dielectric_constant": 19.4, "mean_born_charges_e": {"Al": 3.03, "Hf": 5.0, "O": -2.43}}, "run_times": ["r²SCAN+rVV10 relaxation, perturbation theory with a field and Allen–Feldman sums in our DFT code (99 atoms): 711 s on 16 vCPUs (AMD EPYC)."]}